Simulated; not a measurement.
{"formula": "ZrSnSeS3", "space_group": "Pmn2_1", "property": "band gap", "method": {"name": "HSE06, without phonons or spin–orbit coupling, but for the values that name the coupling", "program": "dft", "known_error": "In our tests on 27 semiconductors to which it gave under 1 eV, HSE06 missed the measured gap by 0.2 eV on average."}, "notes": ["HSE06's band edges were sought on its k-mesh, at points where the ground state's bands lie at or near their edges, and where its own levels pointed to a narrower gap. So a place that symmetry doesn't fix is usually taken from those bands, and is only rough.", "The change that spin–orbit coupling makes to the gap is from HSE06 made self-consistent with it.", "In our tests on 16 gaps under 4 eV, HSE06 with the coupling was 0.2 eV narrower than measured on average, and it can be 1 eV narrower in an ionic crystal.", "Coordinates of k are in the reciprocal axes of the conventional cell."], "values": {"band_gap_eV": 0.81, "gap_type": "indirect", "valence_top_at": "near k = (0, 0.2, 0)", "conduction_bottom_at": "near k = (0.47, 0.5, 0)", "least_direct_gap_eV": 1.32, "least_direct_gap_at": "Γ", "band_gap_with_spin_orbit_eV": 0.76, "least_direct_gap_with_spin_orbit_eV": 1.28}, "structure": {"cell": {"a": 3.697, "b": 6.5, "c": 12.033}, "sites": [["Zr", "2a", 0, 0.0896, 0], ["Sn", "2a", 0, 0.4218, 0.4836], ["Se", "2a", 0, 0.7507, 0.8563], ["S", "2a", 0, 0.0858, 0.611], ["S", "2a", 0, 0.4298, 0.1096], ["S", "2a", 0, 0.7633, 0.3734]], "relaxed_in": "r²SCAN+rVV10", "starting_structure": "a calculated one from the Open Quantum Materials Database"}, "ground_state": {"method": "r²SCAN+rVV10", "program": "dft", "energy_above_hull_meV_per_atom": 78, "band_gap_eV": 0.34, "band_gap_with_spin_orbit_eV": 0.31, "magnetic_order": "none"}, "run_times": {"this_property": ["HSE06 single point with band energies, 2 runs (12 atoms, bands at 2 k-points): 15 s (18 k-points) and 29 s (64 k-points) on 16 vCPUs (AMD EPYC).", "HSE06+SOC single point with band energies (12 atoms, 18 k-points, bands at 2 k-points): 1.8 min on 16 vCPUs (AMD EPYC).", "Together these used 40 vCPU-minutes."]}}